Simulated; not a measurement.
{"formula": "SrTe2O6", "space_group": "P312", "property": "relaxed structure and formation energy", "method": {"name": "r²SCAN", "program": "our DFT code", "known_error": "On oxides and halides in our tests, it missed measured formation enthalpies by 0.07 eV per atom and volumes by 1% on average. Its competing phases and elements may have used one too. Put on one zero, their energies agreed within 0.13 meV per atom in nine of ten, but about one magnetic run in fifty ended in another state."}, "notes": ["A learned potential took the relaxation's first steps, and DFT finished it. No distortion of lower symmetry was looked for, except any that an order of spins or orbitals brings, so the crystal may be unstable against one.", "The values with spin–orbit coupling rest on a further run, with no atom moved. All the others leave it out. In our tests on six compounds, our DFT code and VASP differed by 0.01 eV per atom on average in the coupling's effect on the formation energy.", "The hull is built from a list of measured and predicted phases of these elements, in the same method. Most of those were relaxed by a learned potential and then loosely by DFT, which in a few left the potential's cell as it was.", "A label such as Te1 counts that element's sites, in the structure's order.", "The formation energy is relative to fcc Sr (ferromagnetic in r²SCAN, unlike the real metal; the moments lower that metal by about 8 meV per Sr atom), trigonal Te and O₂ molecules.", "The gap in r²SCAN is typically 20 to 30% too narrow, by our tests."], "values": {"formation_energy_eV_per_atom": -1.558, "energy_above_hull_meV_per_atom": 119, "cohesive_energy_eV_per_atom": 4.16, "band_gap_eV": 2.6, "gap_is_direct": false, "least_direct_gap_eV": 3.03, "density_g_per_cm3": 5.25, "volume_Å3_per_atom": 15.41, "magnetic_order": "none", "formation_energy_with_spin_orbit_eV_per_atom": -1.542, "band_gap_with_spin_orbit_eV": 2.53, "least_direct_gap_with_spin_orbit_eV": 2.86, "dimensions_of_bonding": 3, "is_polar": false, "nearest_neighbours_Å": {"Te–O": 1.94, "Sr–O": 2.57}, "neighbours": {"Sr": "6 O at 2.57 Å [SrO₆ octahedron, angles 87 to 97°]", "Te1": "6 O at 1.94 Å [TeO₆ octahedron, angles 84 to 93°]", "Te2": "6 O at 2.19 Å [TeO₆ octahedron, angles 73 to 97°]", "O": "2 Te at 1.94 and 2.19 Å (101° apart) and 1 Sr at 2.57 Å"}, "lowest_mixture_of_other_formulas": [{"formula": "SrTe3O8", "space_group": "P4_2/m", "share_of_atoms": 0.667, "formation_energy_eV_per_atom": -1.535, "structure_is_from": "the Materials Project"}, {"formula": "SrTeO4", "space_group": "Pbcn", "share_of_atoms": 0.333, "formation_energy_eV_per_atom": -1.962, "structure_is_from": "the Materials Project"}], "energy_above_that_mixture_meV_per_atom": 119}, "structure": {"cell": {"a": 5.53, "c": 5.237}, "sites": [["Sr", "1a", 0, 0, 0], ["Te", "1d", "1/3", "2/3", 0.5], ["Te", "1f", "2/3", "1/3", 0.5], ["O", "6l", 0.0334, 0.3884, 0.7085]], "relaxed_in": "r²SCAN", "before_relaxation": {"source": "a calculated one from the Open Quantum Materials Database", "space_group": "P312", "cell": {"a": 5.513, "c": 5.139}, "sites": [["Sr", "1a", 0, 0, 0], ["Te", "1d", "1/3", "2/3", 0.5], ["Te", "1f", "2/3", "1/3", 0.5], ["O", "6l", 0.031, 0.3861, 0.7148]]}}, "notes_on_the_results": {"notes": ["Through its 6 O, Sr shares corners with 12 Te. Through its 6 O, each Te shares edges with 3 Te, and corners with 6 Sr.", "Another structure of this formula, one built by analogy with a form of BaTe₂O₆, in space group Cmcm, lies 58 meV per atom below the crystal. That structure has a formation energy of −1.617 eV per atom and 14.1 Å³ per atom, and is listed with 18 atoms in its primitive cell. On its own mesh of k-points, that structure's gap is 2.6 eV in r²SCAN.", "No moments survive from a start with parallel spins.", "The band gap is indirect, from a point near k = (0.33, 0.33, 0.3) to A. The least direct gap lies at A. Here k is in the reciprocal axes of the conventional cell."]}, "run_times": {"relaxation_and_ground_state": ["The learned potential PET-MAD, first guess at the structure, which DFT may not use (9 atoms): 9 s on 4 vCPUs (AMD EPYC).", "Our DFT code, r²SCAN single point, 3 runs (9 atoms): from 7 s (4×4×4 k-mesh) to 12 s (7×7×7 k-mesh) on 4 vCPUs (AMD EPYC), summing to 29 s.", "Our DFT code, r²SCAN relaxation (9 atoms, 80 k-points, 8 steps): 14 s on 4 vCPUs (AMD EPYC).", "Our DFT code, r²SCAN single point with band energies, 3 runs (9 atoms, 80 k-points): from 10 s (bands at 15 k-points) to 14 s (bands at 67 k-points) on 4 vCPUs (AMD EPYC), summing to 35 s.", "Our DFT code, r²SCAN+SOC single point with band energies (9 atoms, 4×4×4 k-mesh, bands at 11 k-points): 20 s on 4 vCPUs (AMD EPYC).", "Together these used 7.1 vCPU-minutes."]}}